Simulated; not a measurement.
{"formula": "Na6CrP4", "space_group": "P6_3mc", "property": "effective masses", "method": {"name": "r²SCAN without spin–orbit coupling or phonons, as the bare bands' conductivity masses, averaged over each edge's carriers at 300 K", "program": "The DFT code and BoltzTraP2 26.3.1", "known_error": "We have no test on the edges of a gap that may lie between d levels, whose masses depend strongly on the functional."}, "notes": ["A carrier's mass is the harmonic mean over directions.", "The distance to the next band is the least at one k-point, among the states within 0.1 eV of the edge.", "Coordinates of k are in the reciprocal axes of the conventional cell.", "The remaining notes are on the crystal's structure and ground state.", "r²SCAN puts the magnetic metals Cr, Fe and Co too low in energy beside many of their compounds, so one that has been made can seem unstable, most of all where that element is among its competing phases."], "caution": "Some of these results are doubtful; see the notes after them.", "values": {"electron_mass_mₑ": 2.9, "electron_masses_by_direction_mₑ": {"in the ab plane": 4.2, "along c": 1.7}, "electron_density_of_states_mass_mₑ": 6.4, "effective_density_of_conduction_states_at_300_K_per_cm3": 4.1e+20, "conduction_bottom_at": "near k = (0.33, 0.33, 0.48)", "distance_to_the_next_conduction_band_eV": 0.0, "hole_mass_mₑ": 2.0, "hole_masses_by_direction_mₑ": {"in the ab plane": 2.1, "along c": 1.9}, "hole_density_of_states_mass_mₑ": 5.8, "effective_density_of_valence_states_at_300_K_per_cm3": 3.5e+20, "valence_top_at": "near k = (0.5, 0, 0.33)", "distance_to_the_next_valence_band_eV": 0.0}, "structure": {"cell": {"a": 8.973, "c": 7.037}, "sites": [["Na", "6c", 0.1465, 0.8535, 0], ["Na", "6c", 0.4699, 0.5301, 0.3177], ["Cr", "2b", "1/3", "2/3", 0.707], ["P", "2b", "1/3", "2/3", 0.018], ["P", "6c", 0.1988, 0.8012, 0.6081]], "relaxed_in": "r²SCAN", "starting_structure": "a calculated one from the Alexandria database"}, "ground_state": {"method": "r²SCAN", "program": "dft", "energy_above_hull_meV_per_atom": 49, "magnetic_order": "none"}, "notes_on_the_results": {"notes": ["The gap of these bands, 0.64 eV, is well under HSE06's with spin–orbit coupling, 1.08, but HSE06 can overstate the gaps of such compounds, so either may be the nearer.", "The remaining notes are on the crystal's structure and ground state.", "At its size, the gap in r²SCAN is typically 20 to 40% too narrow, by our tests, and can be under half the real one."]}, "run_times": {"this_property": ["r²SCAN single point with band energies, 6 runs (22 atoms, 80 k-points): from 17 s (bands at 20 k-points) to 86 s (bands at 320 k-points) on 16 vCPUs (Intel Xeon), summing to 4.7 min.", "r²SCAN single point with band energies (22 atoms, 80 k-points, bands at 2 k-points): 37 s on 4 vCPUs (Intel Xeon).", "BoltzTraP2, band interpolation and Boltzmann transport (22 atoms, 10 bands, 518 irreducible k-points): 13 s on 4 vCPUs (AMD EPYC).", "Together these used 78 vCPU-minutes."]}}